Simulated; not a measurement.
{"formula": "YScZn2Sn2", "space_group": "P6_3/mmc", "property": "electron–phonon coupling and superconductivity", "method": {"name": "Harmonic phonons and their coupling to the electrons by linear response in PBEsol, with spin–orbit coupling, and then the isotropic Eliashberg equations, with an assumed μ* of 0.13, the conventional value (arXiv:cond-mat/9604124), which we take at the phonons' root mean square energy", "program": "dft", "known_error": "In our tests on 11 heavy superconductors it gave 0.4 to 3.4 times the measured transition temperatures, and typically 0.8 times."}, "notes": ["The mesh of phonons stands for a supercell 13 Å wide. The electrons' smearing of 0.4 eV, with which the phonons were calculated, can hide a weak charge-density wave. For the sums over the Fermi surface, the phonons and their coupling were interpolated onto a much denser mesh.", "A transition temperature of zero means that none was found down to 0.1 K.", "It's in PBEsol since we don't run r²SCAN's linear response with spin–orbit coupling."], "caution": "Some of these results are doubtful; see the notes after them.", "values": {"electron_phonon_coupling_lambda": 0.12, "lambda_by_the_element_that_moves": {"Y": 0.02, "Sc": 0.02, "Zn": 0.04, "Sn": 0.04}, "three_lowest_branches_share_of_lambda_percent": 13, "most_strongly_coupled_share_of_the_zone_that_gives_half_of_lambda_percent": 42, "superconducting_temperature_K": 0.0, "superconducting_temperature_at_other_mu_star_K": {"0.10": 0, "0.16": 0}, "superconducting_temperature_anisotropic_K": 0.0, "sommerfeld_coefficient_with_phonon_enhancement_mJ_per_K2_per_mol_of_formula_units": 2.9, "states_of_both_spins_at_fermi_level_per_eV_per_atom": 0.18, "plasma_energy_eV": 2.7, "root_mean_square_fermi_speed_1e6_m_per_s": 0.56, "coupling_weighted_logarithmic_mean_phonon_energy_meV": 15, "coupling_weighted_root_mean_square_phonon_energy_meV": 18, "lambda_times_mean_square_phonon_energy_meV2": 40, "phonon_energy_below_which_half_of_lambda_lies_meV": 17, "highest_phonon_energy_meV": 29}, "structure": {"cell": {"a": 4.387, "c": 15.775}, "sites": [["Y", "2a", 0, 0, 0], ["Sc", "2b", 0, 0, 0.25], ["Zn", "4f", "1/3", "2/3", 0.1672], ["Sn", "4f", "1/3", "2/3", 0.6179]], "relaxed_in": "r²SCAN", "starting_structure": "a calculated one from the Open Quantum Materials Database"}, "ground_state": {"method": "r²SCAN", "program": "dft", "energy_above_hull_meV_per_atom": 0, "magnetic_order": "none"}, "notes_on_the_results": {"notes": ["The values aren't for the structure given, but for the one to which it relaxes again in PBEsol without spin–orbit coupling, where its volume is 3.7% smaller and its cell's proportions change by 4%.", "With an eighth of the points on the mesh for the Fermi surface, λ comes out within 1%. The full mesh's density of states is within 3% of the converged one. The phonons' own mesh wasn't refined. The phonons were calculated directly at none of the wavevectors that would double the primitive cell, so an instability there could be missed."]}, "run_times": {"this_property": ["PBEsol single point, 2 runs (12 atoms): 8 s (54 k-points) and 22 s (484 k-points) on 4 vCPUs (Intel Xeon).", "PBEsol relaxation (12 atoms, 243 k-points, 6 steps): 31 s on 4 vCPUs (Intel Xeon).", "PBEsol+SOC DFPT electron–phonon coupling with its ground state, Boltzmann resistivity and Eliashberg equations (12 atoms, 243 k-points, 9-point q-mesh, 4,608-point fine k- and q-mesh): 4.1 h on 60 vCPUs (Intel Xeon).", "Together these used 248 vCPU-hours."]}}